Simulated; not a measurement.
{"property": "core-level binding energies and their shifts (XPS)", "surface": "amorphous InGaZnO₄ with 6.9 OH per nm²", "species": "C2H4 (ethylene), adsorbed whole. 1 of its C is bonded to 1 Ga of the surface; 1 of its C is bonded to 1 O of the surface. Within the slab 1 Ga–O bond opened.", "structure_from": "r²SCAN+rVV10 in our DFT code relaxed it, after a search with a learned potential. It's the lowest structure found in which the adsorbate stays whole, and its reactions, which may lead lower, weren't searched for. In that functional it lies at -0.80 eV from the clean slab and the free adsorbate.", "series": ["Core levels after adsorption of C2H4 on hydroxylated amorphous oxides, changing the oxide"], "slab": "The slab was cut from a glass that the learned potential PET-MAD-S 1.6 quenched from the melt, and that r²SCAN+rVV10 relaxed to zero stress. Its lower part is held, and carries three split water molecules. That potential placed the water, and annealed the slab, and r²SCAN+rVV10 then chose among several forms. Here its cell has 55 O, 12 Zn, 12 In, 12 Ga, 18 H and 2 C in all, on 1.16 nm², which makes 0.86 of the added species per nm². This is one patch of 1.2 nm² of one glass, whose sites differ from each other and from other patches'. The clean face is metastable, as a rearranged form of a slab of 105 atoms lies about 0.4 eV lower in r²SCAN+rVV10.", "definition": "A binding energy is the energy that takes one electron out of that atom's core shell, with the other electrons relaxed and the nuclei held, as in the main line of an X-ray photoelectron spectrum (XPS). It counts from the clean face's vacuum level, with the substrate's own lines held where they are on the clean face, as spectra are aligned in practice. A measured spectrum counts from the sample's Fermi level, and so lies several eV lower, so it's the distances between the lines here, the substrate's included, that compare with one. A shift is this line less the other, so that a positive one is a higher binding energy. Its initial-state part is the change in the depth of the shell's Kohn–Sham level without a hole, and its final-state part is the rest, which is negative where the hole is better screened. Satellites, multiplets and vibrations are left out.", "method": "Plane-wave PAW DFT in VASP 6.6.1, in r²SCAN, HSE06 and PBEsol, all on that one structure, with a cutoff of 450 eV, real-space projectors, Gaussian smearing of 0.05 eV, the Γ point, and the Coulomb kernel cut off across the vacuum. The PAW files are O, Zn, In_d, Ga_d, H and C. Each energy is the difference of two self-consistent total energies, with and without the hole (ΔSCF). The hole is spherical and has no spin, and the rest of the core is frozen. The runs have no spin. The electron leaves the slab. Our own classical correction turns the thin slab, with a hole in every cell, into a thick solid with one hole. It treats the hole as a charge in a layered dielectric (after Komsa and Pasquarello, Phys. Rev. Lett. 110, 095505, 2013), whose permittivity is the slab's own answer to a field in r²SCAN. With a hole the bands' fillings are held, with few or no empty bands, so VASP's warnings of too few bands and of their order are expected. The energy is minimised until a step gains under 3 meV, or for at most 16 steps (twice, if those still gain over 30), in PBEsol from the ground state's orbitals, and then in each other functional from the last one's. That aims at the state which grows out of the ground state, though where the hole pulls an empty level down, electrons can drift into it. Charges are Bader's, from critic2, and count the hole's own. They're only a rough guide to a shift, since a hole makes its atom's basin swell, and the border between two atoms of one element moves easily. So a species' gain of Bader electrons overstates what the hole draws from the slab, most of all where its atom is bonded to the surface. A bond here is a distance within about 0.4 Å of the sum of two covalent radii.", "scale": "The calculation gives only differences, so each functional is made to match one measured line of each element, which no shift depends on: C 1s at 290.84 eV in CH4 gas (as given by Wang and Chong, 2025); O 1s at 539.9 eV in H2O gas (as given by Ozaki et al., 2016); Ga 2p3/2 at 1116.4 eV from the Fermi level in gallium (as given by the X-Ray Data Booklet), with HSE06 made to match r²SCAN on GaMe3 gas instead; In 3d5/2 at 443.9 eV from the Fermi level in indium (as given by the X-Ray Data Booklet), with HSE06 made to match r²SCAN on InMe3 gas instead; Zn 2p3/2 at 1021.8 eV from the Fermi level in zinc (as given by the X-Ray Data Booklet), with HSE06 made to match r²SCAN on ZnMe2 gas instead. ", "known_errors": "Our lab check was on OH, water and small molecules on oxides, half of them on TiO₂. r²SCAN missed 14 measured shifts between two lines of one element in one sample by 0.30 eV on average, or 11% of their mean size (HSE06 by 0.31 eV and PBEsol by 0.29 eV), and by 1.1 at most, and had the right sign in 14 of the 14 of 0.2 eV or more. It missed 4 distances between lines of unlike elements by 0.34 eV on average, or 0.16% (HSE06 by 0.26 eV and PBEsol by 0.53 eV), and by 0.5 at most. That met our own marks. It had no case like this one, with such a species on this sort of substrate, so these values' errors may be larger. The scale of Ga, In and Zn is set in a metallic crystal, and carries over to other materials less well. On such scales r²SCAN's binding energies of gases were off from measurements by -0.1 to +0.1 eV for Sn, -1.2 to -0.3 eV for Ti, -1.1 to -0.3 eV for Cr, +0.3 to +0.4 eV for Fe and +0.2 to +0.9 eV for Co (at most 0.3%), and no other element was tested. A distance between such a line and another element's has that error too, and shifts between like compounds should be surer. On the molecules by which we chose the PAW files, r²SCAN's shifts differed on average from those of all-electron PySCF, whose whole core relaxes, by 0.05 eV for C (1%; 10 molecules; 0.03 eV in the final-state part alone), 0.03 eV for O (2%; 8 molecules; 0.05 eV in the final-state part alone), 0.04 eV for Ga (2%; 4 molecules; 0.29 eV in the final-state part alone), 0.04 eV for In (2%; 3 molecules; 0.08 eV in the final-state part alone) and 0.14 eV for Zn (6%; 3 molecules; 0.29 eV in the final-state part alone). In tests on a few insulators and semiconductors, a line moved by 0.03 eV on average and 0.16 at most with the holes twice as far apart, at the same coverage (21 holes, in PBEsol); by 0.03 eV on average and 0.10 at most with a thicker slab (9 holes, in PBEsol); by 0.01 eV on average and 0.08 at most with a finer k-mesh (15 holes, in PBEsol); by 0.03 eV on average and 0.13 at most with a cutoff of 600 eV and exact projectors (9 holes, in r²SCAN). Between our thin slabs of one compound, the distance of the substrate's own lines from each other varies by up to about 0.4 eV (0.7 in SrTiO₃). No shift of a surface species from a free molecule was checked against measurements, and such a one also has the error of the face's vacuum level. The lines are for this coverage, and include the field of the species in the other cells. In three PBEsol tests outside metals, a quarter of the coverage moved a line by 0.14 to 0.37 eV, or 14 to 27% of the species' change to the vacuum level. A line also depends on its structure: bonds 0.02 Å shorter moved one molecule's Hf 4f by 0.22 eV.", "substrate": {"about": "Its own lines are of a hole on one atom near the clean slab's middle, which is only 5 Å under its outermost atoms, moved by their initial-state shifts to the mean of that element's atoms there.", "binding_energy_eV": {"In 3d5/2": {"r²SCAN": 448.97, "HSE06": 449.05, "PBEsol": 448.82}, "Ga 2p3/2": {"r²SCAN": 1121.72, "HSE06": 1121.84, "PBEsol": 1121.49}, "Zn 2p3/2": {"r²SCAN": 1025.85, "HSE06": 1025.97, "PBEsol": 1025.75}, "O 1s": {"r²SCAN": 534.55, "HSE06": 534.54, "PBEsol": 534.64}}, "standard_deviation_of_those_atoms'_levels_in_r²SCAN_eV": {"In": 0.35, "Ga": 0.36, "Zn": 0.21, "O": 0.43}, "electronic_permittivity_in_the_slab's_middle_in_r²SCAN": 4.0, "change_of_the_vacuum_level_from_the_clean_face's_in_r²SCAN_eV": -0.21}, "lines": [{"line": "C 1s", "atom": "C1", "which_is": "C in C2H4, bonded to 2 H and C, and to Ga of the surface", "atoms_like_it_with_itself": 1, "bond_lengths_ang": {"H": [1.09, 1.09], "C": [1.53], "surface Ga": [1.97]}, "height_over_the_clean_face's_outermost_heavy_atom_ang": 0.7, "binding_energy_eV": {"r²SCAN": 288.65, "HSE06": 288.7, "PBEsol": 288.74}, "shifts": [{"from": "free C2H4's C bonded to 2 H and C", "eV": {"r²SCAN": -2.19, "HSE06": -2.15, "PBEsol": -2.19}, "initial-state_part_in_r²SCAN_eV": -0.42, "final-state_part_in_r²SCAN_eV": -1.77}], "in_r²SCAN": {"bader_charge_without_and_with_the_hole_e": [-0.38, -1.18], "species'_gain_of_bader_electrons_with_the_hole": 0.44, "correction_for_the_hole's_images_already_included_eV": 2.92}}, {"line": "C 1s", "atom": "C2", "which_is": "C in C2H4, bonded to 2 H and C, and to O of the surface", "atoms_like_it_with_itself": 1, "bond_lengths_ang": {"H": [1.09, 1.09], "C": [1.53], "surface O": [1.44]}, "height_over_the_clean_face's_outermost_heavy_atom_ang": 0.8, "binding_energy_eV": {"r²SCAN": 291.07, "HSE06": 291.14, "PBEsol": 291.04}, "shifts": [{"from": "free C2H4's C bonded to 2 H and C", "eV": {"r²SCAN": 0.24, "HSE06": 0.29, "PBEsol": 0.11}, "initial-state_part_in_r²SCAN_eV": 1.59, "final-state_part_in_r²SCAN_eV": -1.35}], "in_r²SCAN": {"bader_charge_without_and_with_the_hole_e": [0.48, -0.53], "species'_gain_of_bader_electrons_with_the_hole": 0.69, "correction_for_the_hole's_images_already_included_eV": 2.94}}, {"line": "O 1s", "atom": "O3", "which_is": "surface O bonded to Zn and Ga, and to C of the species", "atoms_like_it_with_itself": 1, "bond_lengths_ang": {"Zn": [1.92], "Ga": [1.97], "species C": [1.44]}, "height_over_the_clean_face's_outermost_heavy_atom_ang": -0.5, "binding_energy_eV": {"r²SCAN": 536.28, "HSE06": 536.28, "PBEsol": 536.4}, "shifts": [{"from": "the substrate's own line", "eV": {"r²SCAN": 1.73, "HSE06": 1.74, "PBEsol": 1.76}, "initial-state_part_in_r²SCAN_eV": 0.81, "final-state_part_in_r²SCAN_eV": 0.92}], "in_r²SCAN": {"bader_charge_without_and_with_the_hole_e": [-1.2, -0.73], "correction_for_the_hole's_images_already_included_eV": 2.78}}, {"line": "Ga 2p3/2", "atom": "Ga4", "which_is": "surface Ga bonded to 3 O, and to C of the species", "atoms_like_it_with_itself": 1, "bond_lengths_ang": {"O": [1.83, 1.91, 1.93], "species C": [1.97]}, "height_over_the_clean_face's_outermost_heavy_atom_ang": -1.1, "binding_energy_eV": {"r²SCAN": 1121.77, "HSE06": 1121.85, "PBEsol": 1121.59}, "shifts": [{"from": "the substrate's own line", "eV": {"r²SCAN": 0.05, "HSE06": 0.01, "PBEsol": 0.1}, "initial-state_part_in_r²SCAN_eV": -0.1, "final-state_part_in_r²SCAN_eV": 0.15}], "in_r²SCAN": {"bader_charge_without_and_with_the_hole_e": [1.69, 2.03], "correction_for_the_hole's_images_already_included_eV": 2.7}}], "agreement_of_the_functionals": {"shifts_whose_sign_they_agree_on": 3, "shifts_whose_sign_they_disagree_on": 0, "other_shifts_within_0.1_eV_of_zero_in_one_or_more": 1, "their_mean_span": "0.08 eV, or 8% of the shifts' mean size"}, "clean_face's_top_atoms'_binding_energies_in_r²SCAN_eV": ["O bonded to H, Ga and In, 2.7 Å deep: 535.99", "O bonded to H, Ga and In, 0.3 Å deep: 537.20", "Ga bonded to 4 O, 2.0 Å deep: 1121.90", "Ga bonded to 4 O, 2.5 Å deep: 1122.23", "O bonded to H and Ga, 0.0 Å deep: 536.09", "O bonded to H and Ga, 0.4 Å deep: 536.46", "O bonded to H and 2 Zn, 1.8 Å deep: 536.45", "O bonded to H, In and Zn, 0.5 Å deep: 535.83", "Ga bonded to 5 O, 1.8 Å deep: 1122.26"], "structure": {"about": "In Å, with z along the outward normal. The atoms with lines are numbered, and the rest of the species and the slab's nearest atoms follow.", "cell_ang": [[10.829, 0.0, 0.0], [0.318, 10.751, 0.0], [0.0, 0.0, 23.0]], "atoms": ["C1 0.00 0.00 0.00", "C2 1.52 -0.04 0.07", "O3 2.19 0.18 -1.19", "Ga4 -0.60 -0.38 -1.84", "H 1.91 0.73 0.76", "H 1.86 -1.00 0.47", "H -0.44 -0.71 0.70", "H -0.39 0.98 0.27", "O -2.29 -1.00 -2.18", "O -0.19 1.17 -2.88", "Zn 1.58 1.74 -2.11", "H 2.74 -2.54 -0.27", "O 0.66 -1.63 -2.57", "Ga 2.55 -1.27 -2.48", "H -2.53 -0.77 -3.09", "H 0.35 3.25 -0.46", "O 3.30 -2.40 -1.04", "O 3.57 0.01 -3.45", "H 4.10 0.69 -2.98", "O -2.10 2.74 -1.06", "O 1.19 3.31 -0.94", "Ga -1.39 2.60 -2.71", "Ga -0.01 -3.21 -3.22", "O -1.27 -0.85 -5.04", "H -2.42 3.63 -0.89", "O 2.33 2.99 -3.41"]}, "run_times": ["the ground state of a slab in VASP, in PBEsol and then r²SCAN and then HSE06, with its answer to a field (111 atoms): 1,454 s on 16 vCPUs (AMD EPYC).", "a core hole of a slab in VASP, in PBEsol and then r²SCAN and then HSE06, 4 runs (111 atoms): 884 to 1,601 s each on 16 vCPUs (AMD EPYC, Intel Xeon)."]}